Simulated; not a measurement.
{"material": "amorphous SiO₂/largely crystalline HfO₂ with an oxide layer of 75% Sn and 25% Ge", "family": "dipole layers between amorphous silica and largely crystalline hafnia", "design": {"dopant": "Sn", "codopant": "Ge", "share": 25}, "added_cations_1e14_per_cm2": {"Ge": 1.81, "Sn": 5.44}, "method": "Learned potentials made this structure. NEP89 quenched the two films, and PET-MAD relaxed them, and then, with every mass set to 25 u, melted the middle of the stack at 5000 K, held it at 3200 K for 4.5 ps, cooled it to 1400 K in 9 ps and then to 100 K, and relaxed it. r²SCAN in our DFT code at 500 eV (PAW, Γ point, dipole correction) then relaxed it for up to 12 steps, towards 0.12 eV/Å. Atoms tagged 0 stayed where the potentials put them, and those tagged 2 moved as one body. The undoped stacks' and crystalline oxides' values were calculated beforehand in our DFT code, with the same PAW files. A threshold shift is the vacuum step of a blank, which is the same stack with a layer of HfO₂, less this stack's.", "check_against_measurements": {"summary": "This method missed its check against measured shifts twice. At first, against the stack with no layer, only three of La, Al, Y, Mg and Sc had the right sign, where four were asked. The blank was brought in after that, and Ti, Ta, Sr and three lanthanides were tried, the last with Y standing in for them in the melt. Differences between layers were then 0.32 V off (root mean square), where 0.25 was allowed and predicting no change gives 0.44. Against the blank, ten of the 11 shifts were too negative, and two of the three measured as positive weren't reproduced. The most negative shift was about twice the largest reported for it, and for the four new elements with negative measured shifts, differences were no better than predicting none. So the check supports a large change's direction, and not its size. Most measured doses are unknown, and two values are inferred from abstracts. The other elements, and the gap, thickness and energy, are unchecked.", "properties": {"threshold shift": {"bar": "missed, with differences between layers 0.32 V off, where 0.25 was allowed and predicting no change gives 0.44, and two of three measured positive shifts not reproduced", "least_change_taken_as_resolved": "0.75 V"}}}, "limits": "There is no silicon channel, gate metal or fixed charge, and the layer was put at the interface by hand. The potentials have no explicit long-range electrostatics. PET-MAD's energies favour large dipoles more than r²SCAN's do, so it probably exaggerates differences between layers. The slab's free faces can set its gap. The melt's height is fixed by an assumed volume for each oxide, which the added thickness mostly repeats.", "zero_of_the_shifts": "The blank only adds HfO₂ to HfO₂, which should shift nothing, yet its vacuum step lies 0.26 ± 0.05 V from that of the stack with no layer, for an unknown cause. So the zero of these shifts is unsure by about that much, and those from the blank were mostly more negative than the measured ones.", "cells": 123, "threshold_shift_V": {"mean": 0.03, "standard_error": 0.074}, "added_thickness_angstrom": {"mean": 2.745, "standard_error": 0.023}, "slab_gap_r2SCAN_plus_HSE06_opening_eV": {"mean": 3.739, "standard_error": 0.064}, "energy_per_cation_from_crystalline_oxide_eV": {"mean": 0.7, "standard_error": 0.033}, "single_cells_shifts_V": [1.21, -0.85, -0.24, 0.23, 0.51, 0.97, -0.69, -0.01, -0.24, 0.54, 0.61, -0.17, 0.52, -1.97, 0.28, 1.33, 0.53, -0.85, 0.57, -0.31, -0.23, 0.01, -0.08, -0.22, -0.57, 0.27, -1.19, -0.76, -1.45, -0.91, 0.41, -0.47, -1.49, 0.07, 0.62, -0.74, -0.01, 1.08, -0.08, -0.75, 1.27, 0.28, 0.79, 1.28, 0.7, -0.95, 0.28, 0.52, 0.33, 0.09, -1.0, 0.11, 1.01, -0.36, -0.63, -0.93, 0.01, -0.85, 0.64, 0.15, 0.8, 0.44, 0.19, -0.61, 0.81, -0.28, -0.5, 1.67, 0.45, 0.51, 1.24, -0.31, -0.59, -0.33, 1.01, -0.28, -0.73, 0.72, 0.45, 1.15, -1.41, 0.06, 1.02, 0.42, -0.46, 2.64, -0.9, -2.7, 0.66, 0.82, 0.07, 0.53, 0.71, 0.69, -0.56, 0.33, -1.44, -2.05, -0.15, -0.02, 0.61, -0.31, 0.68, 0.11, 0.02, 0.93, -0.9, -0.34, -0.55, 0.18, -0.51, -0.05, 0.19, 0.21, 0.47, -0.16, -0.24, -0.11, 1.35, -1.61, 0.91, 0.93, -0.41], "report": "Means over 123 cells, each ± its standard error. Learned potentials melted, quenched and relaxed them, and r²SCAN relaxed their middles further.\nLeft out: 5 because the gap was under 0.2 eV.\nThreshold shift from the blank: +0.03 ± 0.07 V. Single cells scatter by 0.82 V, with quartiles of −0.48, +0.07 and +0.59 V.\nThat is a dipole of +0.01 ± 0.03 D for each added cation, counted positive where the hafnia's side is positive.\nFrom the stack with no layer, the shift would be +0.29 ± 0.08 V. The check against measurements didn't settle which zero is better.\nFormal ionic charges on the same atoms, with no electronic screening, would give +0.04 ± 0.39 V from the blank.\nIn 4 of the cells, HSE06 at fixed atoms moves the shift by −0.02 ± 0.02 V. That isn't included.\nNo measured shift was compared for Ge.\nNo measured shift was compared for Sn.\nGe: effective coordination number 4.1, with Ge–O bonds of 1.77 Å. Of its oxygens, 23% also bind Si and 51% Hf. Its depths have a standard deviation of 1.9 Å.\nSn: effective coordination number 4.8, with Sn–O bonds of 2.02 Å. Of its oxygens, 33% also bind Si and 55% Hf. Its depths have a standard deviation of 1.9 Å.\nAgainst the stack with no layer, Si–O–Si bridges change by −1.8 ± 0.2 a cell, and oxygens on just one Si by +3.7 ± 0.4. Against the blank, whose HfO₂ itself opens about two bridges, they change by +0.3 ± 0.2 and −0.4 ± 0.4.\nCells with an O–O bond: 5.\nThickness added to the stack with no layer: +2.75 ± 0.02 Å. The melt was held 2.73 Å taller, by an assumed 37.6 Å³ for each added cation with its oxygen, so this thickness mostly repeats an input.\nGap of the whole slab: 3.74 ± 0.06 eV, against 5.09 in the blank. It is r²SCAN's mean of 2.65 eV, plus the 1.09 eV that HSE06 adds in 4 of the cells.\nIn r²SCAN the highest filled state lies 94% on O, with 31% in the two unmelted outer layers. In r²SCAN the lowest empty state lies 58% on O, 32% on Sn, 5% on Hf, with 2% in the two unmelted outer layers. A state's shares are as our DFT code divides it among the atoms, and another division would give other shares.\nEnergy to take in a cation from GeO₂ (space group 136, relaxed in r²SCAN in VASP) and SnO₂ (space group 136, relaxed in r²SCAN in VASP): +0.70 ± 0.03 eV. It includes what the fast quench leaves in the glass.\nr²SCAN's root mean square force on the melted atoms was 0.21 eV/Å before it relaxed them. The largest force left in a cell has a median of 0.10 eV/Å, and is at most 3.39.", "run_times": ["melt and quench of 2 cells with the learned potential PET-MAD, 64 runs (168 atoms): 3,478 to 8,667 s each on 4 vCPUs (AMD EPYC).", "r²SCAN relaxation in our DFT code, 128 runs (168 atoms): 98 to 833 s each on 16 vCPUs (AMD EPYC, Intel Xeon).", "HSE06 single point in our DFT code, 4 runs (168 atoms): 520 to 907 s each on 16 vCPUs (AMD EPYC, Intel Xeon)."]}